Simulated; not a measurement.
{"formula": "Mg5Pd6In", "space_group": "Immm", "property": "relaxed structure and formation energy", "method": {"name": "r²SCAN", "program": "dft", "known_error": "On alloys and other crystals with few anions or none in our tests, it missed measured formation enthalpies by 0.05 eV per atom and volumes by 1.5% on average. Its competing phases and elements may have used any of our builds. Put on one zero, their energies agreed within 0.13 meV per atom in nine of ten, but about one magnetic run in fifty ended in another state."}, "notes": ["A learned potential took the relaxation's first steps, and DFT finished it. No distortion of lower symmetry was looked for, except any that an order of spins or orbitals brings, so the crystal may be unstable against one.", "The hull is built from a list of measured and predicted phases of these elements, in the same method. Most of those were relaxed by a learned potential and then loosely by DFT, which in a few left the potential's cell as it was.", "In our tests the cohesive energies of 22 transition metals missed by 0.4 eV per atom on average, and a compound carries its elements' errors in proportion.", "The states at the Fermi level are averaged over about 0.1 eV.", "A label such as Mg1 counts that element's sites, in the structure's order.", "The formation energy is relative to hcp Mg, fcc Pd (ferromagnetic in r²SCAN, unlike the real metal; the moments lower that metal by about 10 meV per Pd atom) and tetragonal In.", "Our list of phases has no other structure of this formula, so none was compared."], "values": {"formation_energy_eV_per_atom": -0.713, "energy_above_hull_meV_per_atom": 0, "cohesive_energy_eV_per_atom": 3.68, "band_gap_eV": 0.0, "states_at_fermi_level_per_eV_per_atom": 0.37, "unenhanced_sommerfeld_coefficient_mJ_per_K2_per_mol_of_atoms": 0.88, "density_g_per_cm3": 7.56, "volume_Å3_per_atom": 16.01, "magnetic_order": "none", "dimensions_of_bonding": 3, "is_polar": false, "nearest_neighbours_Å": {"Mg–Pd": 2.73, "Pd–In": 2.77}, "neighbours": {"Mg1": "8 Pd (4 at 2.74 and 4 at 2.76 Å), 2 In at 3.15 Å and 4 Mg at 3.19 Å", "Mg2": "8 Pd (2 at 2.73, 4 at 2.76 and 2 at 2.77 Å), 4 Mg (2 at 3.15 and 2 at 3.18 Å) and 2 In at 3.19 Å", "Mg3": "8 Pd at 2.74 Å and 6 Mg (2 at 3.15, 2 at 3.18 and 2 at 3.19 Å)", "Pd1": "6 Mg (4 at 2.74 and 2 at 2.77 Å), 2 In at 2.77 Å and 6 Pd (1 at 3.10, 4 at 3.20 and 1 at 3.21 Å)", "Pd2": "7 Mg (1 at 2.73, 3 at 2.74 and 3 at 2.76 Å), 1 In at 2.77 Å and 6 Pd at 3.13 to 3.20 Å", "In": "8 Pd at 2.77 Å and 6 Mg (2 at 3.15 and 4 at 3.19 Å)"}, "lowest_mixture_of_other_formulas": [{"formula": "MgPd", "space_group": "Pm-3m", "share_of_atoms": 0.5, "formation_energy_eV_per_atom": -0.717, "structure_is_from": "the Materials Project"}, {"formula": "Mg2Pd3In", "space_group": "P-3m1", "share_of_atoms": 0.5, "formation_energy_eV_per_atom": -0.709, "structure_is_from": "OQMD"}], "energy_above_that_mixture_meV_per_atom": 0}, "structure": {"cell": {"a": 4.506, "b": 6.31, "c": 13.513}, "sites": [["Mg", "2a", 0, 0, 0], ["Mg", "4i", 0, 0, 0.3332], ["Mg", "4j", 0.5, 0, 0.167], ["Pd", "4h", 0, 0.2543, 0.5], ["Pd", "8l", 0, 0.2481, 0.1681], ["In", "2d", 0.5, 0, 0.5]], "relaxed_in": "r²SCAN", "before_relaxation": {"source": "a calculated one from the Alexandria database", "space_group": "Immm", "cell": {"a": 4.568, "b": 6.271, "c": 13.766}, "sites": [["Mg", "2a", 0, 0, 0], ["Mg", "4i", 0, 0, 0.3335], ["Mg", "4j", 0.5, 0, 0.1667], ["Pd", "4h", 0, 0.255, 0.5], ["Pd", "8l", 0, 0.248, 0.1686], ["In", "2d", 0.5, 0, 0.5]]}}, "notes_on_the_results": {"notes": ["The relaxed crystal is itself among the listed phases, one from Alexandria.", "No lower state came from starting with parallel spins."]}, "run_times": {"relaxation_and_ground_state": ["The learned potential PET-MAD, first guess at the structure, which DFT may not use (12 atoms): 15 s on 4 vCPUs (AMD EPYC).", "r²SCAN single point, 4 runs (12 atoms): from 12 s (160 k-points, light settings) to 19 s (160 k-points, spin-polarised, light settings) on 4 vCPUs (AMD EPYC), summing to 62 s.", "r²SCAN single point (12 atoms, 480 k-points): 11 s on 16 vCPUs (AMD EPYC).", "r²SCAN relaxation, 2 runs (12 atoms): 12 s (192 k-points, 6 steps) and 29 s (480 k-points, 8 steps) on 16 vCPUs (AMD EPYC).", "r²SCAN single point with band energies (12 atoms, 240 k-points, bands at 220 k-points): 12 s on 16 vCPUs (AMD EPYC).", "Together these used 22 vCPU-minutes."]}}